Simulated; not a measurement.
{"formula": "Sc5TiRu6", "space_group": "Immm", "property": "Mössbauer parameters", "of": {"nucleus": "99Ru"}, "method": {"name": "r²SCAN", "program": "dft", "known_error": "In our tests its isomer shifts missed 11 measured ones by 0.06 mm/s on average, of a range of 1.9."}, "notes": ["The parameters are for atoms at rest. Velocities are for the γ ray of 89.4 keV. The coupling is eQVzz, for the excited level's tabulated quadrupole moment Q of +231 mb (Stone, IAEA, INDC(NDS)-0833, 2021). A site's number counts its element's sites in the structure's order.", "The isomer shift is against Ru metal, from the density at the nucleus by a straight line that is fitted to the measured shifts of 11 sites. Four of those are complex ions, which we calculated in salts of our own choice. We haven't compared this nucleus's calculated couplings with measured ones."], "structure": {"cell": {"a": 4.484, "b": 6.346, "c": 13.437}, "sites": [["Sc", "2a", 0, 0, 0], ["Sc", "4i", 0, 0, 0.3334], ["Sc", "4j", 0.5, 0, 0.1661], ["Ti", "2d", 0.5, 0, 0.5], ["Ru", "4h", 0, 0.24, 0.5], ["Ru", "8l", 0, 0.2554, 0.1626]], "relaxed_in": "r²SCAN", "starting_structure": "a guess, made by putting other elements into another crystal's structure, and relaxing or resizing it with learned potentials"}, "values": {"sites": {"Ru1": {"isomer_shift_mm_per_s": -0.09, "quadrupole_coupling_mm_per_s": -0.09, "Vzz_1e21_V_per_m2": -1.2, "asymmetry": 0.43, "Vzz_axis": "along a"}, "Ru2": {"isomer_shift_mm_per_s": -0.09, "quadrupole_coupling_mm_per_s": -0.04, "Vzz_1e21_V_per_m2": -0.55, "asymmetry": 0.08, "Vzz_axis": "along its bonds to Sc and Ti"}}, "mean_isomer_shift_mm_per_s": -0.09}, "ground_state": {"method": "r²SCAN", "program": "dft", "energy_above_hull_meV_per_atom": 7, "magnetic_order": "none"}, "notes_on_the_results": {"notes": ["At Ru2, a coarser mesh of k-points changes the quadrupole coupling by 0.01 mm/s.", "By Löwdin's projections, Ru1's d orbitals hold 7.57 electrons, and dxy + dx²−y² − (dxz + dyz)/2 − dz² is +0.05, with z along the axis of Vzz; Ru2's d orbitals hold 7.60 electrons, and dxy + dx²−y² − (dxz + dyz)/2 − dz² is +0.06, with z along the axis of Vzz. These counts move charge from anions to cations, so they compare only between sites with like neighbours, and to about 0.03 electron. A positive imbalance makes Vzz more positive, but uneven p orbitals, which aren't counted, often outweigh it."]}, "run_times": {"this_property": ["r²SCAN single point with electric field gradients, 2 runs (12 atoms): 10 s (960 k-points) and 13 s (480 k-points) on 16 vCPUs.", "r²SCAN single point (12 atoms, 480 k-points): 10 s on 16 vCPUs (AMD EPYC).", "Together these used 8.8 vCPU-minutes."]}}